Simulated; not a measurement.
{"formula": "C12H15N3S2", "space_group": "Cc", "property": "spin–orbit splittings at the band edges", "method": {"name": "r²SCAN with spin–orbit coupling", "program": "dft", "known_error": "In our tests on 11 semiconductors with no atom heavier than tellurium, r²SCAN's split-off energies were typically 5% under the measured ones (in Carrier and Wei, arXiv:cond-mat/0403409), while its gaps are usually too narrow, and its spin splittings have had only one test against measurement (Sakano et al., arXiv:1205.3005)."}, "notes": ["The bands, and so the gap, were made self-consistent with spin–orbit coupling, with no atom moved.", "Coordinates of k are in the reciprocal axes of the conventional cell.", "The remaining notes are on the crystal's structure and ground state.", "In a crystal of molecules, the gap in r²SCAN+rVV10 was typically 35 to 45% narrower than by G₀W₀ in our tests."], "structure": {"cell": {"a": 11.293, "b": 11.776, "c": 9.676, "beta": 108.08}, "sites": [["C", "4a", 0, 0.0062, 0], ["C", "4a", 0.002, 0.4217, 0.4792], ["C", "4a", 0.0162, 0.3628, 0.6097], ["C", "4a", 0.051, 0.0904, 0.1234], ["C", "4a", 0.0919, 0.3766, 0.421], ["C", "4a", 0.1563, 0.2931, 0.5196], ["C", "4a", 0.1623, 0.2178, 0.7673], ["C", "4a", 0.2243, 0.2918, 0.8992], ["C", "4a", 0.2574, 0.2736, 0.3648], ["C", "4a", 0.3351, 0.3589, 0.8851], ["C", "4a", 0.3676, 0.0261, 0.1205], ["C", "4a", 0.3906, 0.437, 0.0145], ["H", "4a", 0.0739, 0.0516, 0.4919], ["H", "4a", 0.0863, 0.0475, 0.2286], ["H", "4a", 0.0881, 0.1668, 0.7864], ["H", "4a", 0.1274, 0.1403, 0.108], ["H", "4a", 0.1546, 0.3494, 0.918], ["H", "4a", 0.2301, 0.1601, 0.7459], ["H", "4a", 0.2546, 0.2357, 0.994], ["H", "4a", 0.3063, 0.4103, 0.7857], ["H", "4a", 0.3234, 0.2405, 0.3141], ["H", "4a", 0.297, 0.0123, 0.6591], ["H", "4a", 0.3182, 0.4949, 0.0264], ["H", "4a", 0.4066, 0.3002, 0.8728], ["H", "4a", 0.4199, 0.3864, 0.1147], ["H", "4a", 0.469, 0.448, 0.3962], ["H", "4a", 0.4788, 0.35, 0.6305], ["N", "4a", 0.1101, 0.2838, 0.635], ["N", "4a", 0.248, 0.2357, 0.4884], ["N", "4a", 0.4406, 0.109, 0.1883], ["S", "4a", 0.1532, 0.3799, 0.2795], ["S", "4a", 0.388, 0.0218, 0.4605]], "relaxed_in": "r²SCAN+rVV10", "starting_structure": "a measured one from the Crystallography Open Database"}, "values": {"r²SCAN_gap_without_the_coupling_eV": 3.15, "r²SCAN_gap_with_the_coupling_eV": 3.15, "valence_top_at": "zone-boundary point k = (0.5, 0.5, −0.5)", "conduction_bottom_at": "zone-boundary point k = (0.5, 0.5, 0)", "valence_spin_splitting_meV": 0, "valence_spin_splitting_coefficient_α_eV_Å": "under 0.05", "conduction_spin_splitting_meV": 0, "conduction_spin_splitting_coefficient_α_eV_Å": "under 0.05"}, "ground_state": {"method": "r²SCAN+rVV10", "program": "dft", "energy_above_hull_meV_per_atom": 192, "magnetic_order": "none"}, "notes_on_the_results": {"notes": ["Without the coupling, neither edge is a threefold level that lies clear of the other bands, so no split-off energy is given.", "Spins at the valence edge: the band's two branches lie within 1 meV of each other. Near the zone-boundary point k = (0.5, 0.5, −0.5) they have no splitting that is linear in k, or one with a coefficient under 0.05 eV Å.", "Spins at the conduction edge: the band's two branches lie within 1 meV of each other. Near the zone-boundary point k = (0.5, 0.5, 0) they have no splitting that is linear in k, or one with a coefficient under 0.05 eV Å."]}, "run_times": {"this_property": ["r²SCAN single point, 2 runs (64 atoms): 13 s (18 k-points) and 15 s (75 k-points) on 16 vCPUs.", "r²SCAN single point with band energies, 3 runs (64 atoms, 18 k-points): from 25 s (bands at 15 k-points) to 53 s (bands at 59 k-points) on 16 vCPUs (Intel Xeon), summing to 2.2 min.", "r²SCAN+SOC single point with band energies (64 atoms, 18 k-points, with a search for the band edges over many further k-points): 3.9 min on 16 vCPUs (Intel Xeon).", "Together these used 1.7 vCPU-hours."]}}